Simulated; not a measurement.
{"formula": "MgO", "crystal": "MgO", "space_group": "Fm-3m", "property": "how much a point defect lowers the lattice thermal conductivity", "of": {"defect": "Zn between the atoms", "charge": 2, "unpaired_electrons": 0, "masses_amu": {"Zn": 65.4}, "1e20_per_cm3_as_percent_of_the_atoms": 0.092}, "series": ["Defects between the atoms in MgO, at a charge of +2, as scatterers of heat", "Zn between the atoms in MgO, at each charge, as a scatterer of heat", "Zn between the atoms in different crystals, at a charge of +2, as a scatterer of heat"], "method": {"programs": "VASP 6.6.1 for the forces, phono3py 4.13 for three-phonon scattering and the Boltzmann equation, FourPhonon 1.3 for four-phonon scattering, and our own scripts for the sum over the three lowest branches, isotope scattering (by Tamura's formula), relaxations, force constants and T-matrix", "steps": ["The defect's spin and starting structure were taken from a separate search of ours in VASP, among several structures. By that search's energies in r²SCAN, set against HSE06's band edges, this is its stable charge for Fermi levels from 0 to 4.99 eV above the valence-band top, in a gap of 6.54 eV.", "It was relaxed in r²SCAN in supercells of 64 and 216 sites, and from r²SCAN's structure in HSE06 and in PBEsol in 64, each at that method's own lattice constants, in a uniform background charge. Since one k-point can distort a defect in the small supercell, r²SCAN relaxed it there with 4 symmetric ones, and the force that one alone then leaves was taken out of the other two methods' relaxations. Its distances and stretching constants are given for the large supercell in r²SCAN, and for the small one in the other two.", "In each of those, force constants were calculated for the guest and its first neighbours, and for any far-moved or spin-bearing atoms and their neighbours, by moves of ±0.02 Å, with symmetry used for equivalent atoms. HSE06 and PBEsol take the change from the small supercell to the large one from r²SCAN. Further out, to about 8 Å, the change in the force constants comes from the defect's strain and the pure crystal's third-order constants.", "Each phonon's rate of scattering is the T-matrix's, which holds to all orders for one defect in an endless crystal (after Mingo and others, 2010). It's averaged over the defect's orientations, multiplied by the concentration, and added to the phonon's other rates. A rate that is given for a frequency is a weighted mean over the phonons within about 12% of it, each scaled to it as the fourth power (or within about 20% and as the square, for the pure crystal's). So near a sharp resonance it can be far from the rate at that very frequency. Mass and bonds interfere, so their separate parts don't add up to the whole. A resonance here is a frequency at which one scattering channel's phase shift rises through an odd multiple of π/2, where that channel scatters as strongly as it can. It may be sharp or very broad, and is counted only if the shift goes on by at least 0.1π before it falls back. The shifts are found with the crystal's spectrum smoothed over about 0.2% of its highest frequency, so a resonance that needs a sharper feature of that spectrum, such as a flat band's edge, isn't counted. In 200 tests on coarser grids of frequencies and wavevectors, 96% gave the same result within 3%. In the others the lowest resonance moved by up to 60%, or was found on only one grid.", "The pure crystal was relaxed in each method, at 0 K and with no thermal expansion. HSE06's was relaxed in r²SCAN with the hybrid's change in the forces and stress added, as found in a supercell of 64 atoms.", "Its harmonic force constants come from moving each atom by ±0.02 Å, in r²SCAN in a supercell of 216 atoms. HSE06's and PBEsol's are those, plus the method's own difference from r²SCAN in 64 atoms. Each supercell has one k-point, away from Γ, and a cutoff of 420 eV. The dipoles' long-range part has VASP's Born charges in PBEsol, and the electronic permittivity in r²SCAN from our DFT code. It's multiplied by 1.01 in HSE06 and 0.92 in PBEsol, as fitted to their distant force constants.", "Its third- and fourth-order constants were fitted to the forces in small, randomly shaken supercells, in r²SCAN and in PBEsol. HSE06 has no fit of its own. It takes r²SCAN's, with the third order multiplied by 0.98, the ratio of the two methods' cubic forces in one shaken supercell.", "The conductivity is the lattice's alone, with three-phonon, four-phonon and natural isotope scattering, and is a mean over directions unless one is named. Relaxation times were summed over a mesh of 29,791 wavevectors, except in the three lowest branches, which our own script summed over 6,000 distinct ones that crowd towards Γ. There the three- and four-phonon rates are interpolated, with the three-phonon ones near Γ calculated on meshes two and four times as fine. For longer waves than were calculated, both are taken to fall as the square of the frequency. What the full solution of the Boltzmann equation adds to the relaxation times' result was taken from a mesh of 9,261 wavevectors, and the tunnelling between branches was added."], "known_error": "This method missed our pass mark against measurements at 300 K. For 11 impurities that give few free carriers, r²SCAN's added thermal resistivity is typically off by a factor of 1.6, either way, where the mark was 1.5. The worst three are off by 2.5 to 3, and the conductivity itself typically by 22%. Of 21 pairs of their samples that differ clearly, 15 are in the right order. A twelfth impurity gave no result. No oxide or interstitial is in that check. It's much worse for dopants that give free carriers. For five in Si, 3C-SiC and GaN, the measured added resistivity is typically four times r²SCAN's, and can be far more, probably because the carriers' own scattering is left out. So these values aren't those of a crystal with that many free carriers. The change in the force constants is cut off beyond the nearest atoms, in every method alike. Against r²SCAN's own forces for a frozen sound wave, on ten dopants, that put the bonds' part of the scattering off by about 10% in the middle of the acoustic band, and by a typical factor of 1.5 (2.7 at worst) at the lowest frequencies tested, either way. Against published calculations of 12 defects, r²SCAN's added resistivity is within 40% for nine. For three shallow dopants it's about two to four times smaller than theirs, which we haven't explained."}, "results": {"r²SCAN": {"mean_conductivity_at_300_K_without_free_carriers_W_per_m_K": {"pure": 50.4, "1e17 per cm³": 50.3, "1e18 per cm³": 49.6, "1e19 per cm³": 45.0, "1e20 per cm³": 27.4, "1e21 per cm³": 7.81}, "defects_per_cm3_that_lower_it_by": {"a tenth": 9.3e+18, "half": 1.2e+20}, "with_1e20_defects_per_cm3": {"fall_at_300_K_percent": 46, "added_thermal_resistivity_at_300_K_m_K_per_kW": 17, "conductivity_at_300_K_with_part_of_the_scattering_W_per_m_K": {"the change of the bonds alone, as if the guest had no mass": 27.8}, "other_conductivities_W_per_m_K": {"at 200 K": {"pure": 81.8, "with_defects": 33.2}, "at 400 K": {"pure": 36.0, "with_defects": 22.8}, "at 600 K": {"pure": 22.3, "with_defects": 16.4}, "with boundaries that limit free paths to 20 nm, at 300 K": {"pure": 19.7, "with_defects": 13.9}, "with boundaries that limit free paths to 100 nm, at 300 K": {"pure": 32.9, "with_defects": 19.9}, "with boundaries that limit free paths to 1000 nm, at 300 K": {"pure": 44.2, "with_defects": 24.1}}, "below_which_half_of_the_heat_is_carried_by_relaxation_times_at_300_K": {"frequency_THz": {"pure": 6.9}, "free_path_nm": {"pure": 33}}, "mean_scattering_rates_of_phonons_at_300_K_per_ns": {"2 THz": {"by_the_defects": 510, "by_their_bonds_alone": 500, "in_the_pure_crystal": 55}, "3 THz": {"by_the_defects": 790, "by_their_bonds_alone": 640, "in_the_pure_crystal": 140}, "4 THz": {"by_the_defects": 350, "by_their_bonds_alone": 540, "in_the_pure_crystal": 300}, "6 THz": {"by_the_defects": 350, "by_their_bonds_alone": 350, "in_the_pure_crystal": 330}, "8 THz": {"by_the_defects": 190, "by_their_bonds_alone": 190, "in_the_pure_crystal": 370}, "12 THz": {"by_the_defects": 310, "by_their_bonds_alone": 310, "in_the_pure_crystal": 540}}}, "lowest_resonance": {"frequency_THz": 2.7}, "the_guest's_neighbours": [{"to": "4 O", "distance_Å": 1.88, "stretching_constant_eV_per_Å2": 12.8}, {"to": "4 Mg", "distance_Å": 2.26, "stretching_constant_eV_per_Å2": 8.8}], "principal_stiffnesses_against_moving_that_atom_alone_eV_per_Å2": {"Zn": [23.9, 23.9, 23.9]}}, "HSE06": {"mean_conductivity_at_300_K_without_free_carriers_W_per_m_K": {"pure": 51.2, "1e17 per cm³": 51.1, "1e18 per cm³": 50.4, "1e19 per cm³": 45.3, "1e20 per cm³": 27.0, "1e21 per cm³": 7.52}, "defects_per_cm3_that_lower_it_by": {"a tenth": 8.3e+18, "half": 1.1e+20}, "with_1e20_defects_per_cm3": {"fall_at_300_K_percent": 47, "added_thermal_resistivity_at_300_K_m_K_per_kW": 18, "conductivity_at_300_K_with_part_of_the_scattering_W_per_m_K": {"the change of the bonds alone, as if the guest had no mass": 27.4}, "other_conductivities_W_per_m_K": {"at 200 K": {"pure": 83.3, "with_defects": 32.4}, "at 400 K": {"pure": 36.7, "with_defects": 22.5}, "at 600 K": {"pure": 22.6, "with_defects": 16.3}, "with boundaries that limit free paths to 20 nm, at 300 K": {"pure": 19.8, "with_defects": 13.8}, "with boundaries that limit free paths to 100 nm, at 300 K": {"pure": 33.2, "with_defects": 19.7}, "with boundaries that limit free paths to 1000 nm, at 300 K": {"pure": 44.8, "with_defects": 23.7}}, "below_which_half_of_the_heat_is_carried_by_relaxation_times_at_300_K": {"frequency_THz": {"pure": 6.8}, "free_path_nm": {"pure": 34}}, "mean_scattering_rates_of_phonons_at_300_K_per_ns": {"2 THz": {"by_the_defects": 660, "by_their_bonds_alone": 660, "in_the_pure_crystal": 53}, "3 THz": {"by_the_defects": 750, "by_their_bonds_alone": 620, "in_the_pure_crystal": 130}, "4 THz": {"by_the_defects": 350, "by_their_bonds_alone": 560, "in_the_pure_crystal": 290}, "6 THz": {"by_the_defects": 340, "by_their_bonds_alone": 350, "in_the_pure_crystal": 330}, "8 THz": {"by_the_defects": 210, "by_their_bonds_alone": 210, "in_the_pure_crystal": 370}, "12 THz": {"by_the_defects": 320, "by_their_bonds_alone": 320, "in_the_pure_crystal": 540}}}, "lowest_resonance": {"frequency_THz": 2.6}, "the_guest's_neighbours": [{"to": "4 O", "distance_Å": 1.87, "stretching_constant_eV_per_Å2": 12.9}, {"to": "4 Mg", "distance_Å": 2.25, "stretching_constant_eV_per_Å2": 9.2}], "principal_stiffnesses_against_moving_that_atom_alone_eV_per_Å2": {"Zn": [23.6, 23.6, 23.6]}}, "PBEsol": {"mean_conductivity_at_300_K_without_free_carriers_W_per_m_K": {"pure": 50.5, "1e17 per cm³": 50.5, "1e18 per cm³": 49.8, "1e19 per cm³": 45.0, "1e20 per cm³": 26.7, "1e21 per cm³": 7.37}, "defects_per_cm3_that_lower_it_by": {"a tenth": 8.8e+18, "half": 1.1e+20}, "with_1e20_defects_per_cm3": {"fall_at_300_K_percent": 47, "added_thermal_resistivity_at_300_K_m_K_per_kW": 18, "conductivity_at_300_K_with_part_of_the_scattering_W_per_m_K": {"the change of the bonds alone, as if the guest had no mass": 27.0}, "other_conductivities_W_per_m_K": {"at 200 K": {"pure": 81.1, "with_defects": 31.8}, "at 400 K": {"pure": 36.2, "with_defects": 22.3}, "at 600 K": {"pure": 22.3, "with_defects": 16.1}, "with boundaries that limit free paths to 20 nm, at 300 K": {"pure": 20.0, "with_defects": 13.9}, "with boundaries that limit free paths to 100 nm, at 300 K": {"pure": 33.5, "with_defects": 19.7}, "with boundaries that limit free paths to 1000 nm, at 300 K": {"pure": 44.8, "with_defects": 23.7}}, "below_which_half_of_the_heat_is_carried_by_relaxation_times_at_300_K": {"frequency_THz": {"pure": 6.9}, "free_path_nm": {"pure": 30}}, "mean_scattering_rates_of_phonons_at_300_K_per_ns": {"2 THz": {"by_the_defects": 570, "by_their_bonds_alone": 560, "in_the_pure_crystal": 55}, "3 THz": {"by_the_defects": 640, "by_their_bonds_alone": 590, "in_the_pure_crystal": 150}, "4 THz": {"by_the_defects": 330, "by_their_bonds_alone": 580, "in_the_pure_crystal": 290}, "6 THz": {"by_the_defects": 320, "by_their_bonds_alone": 320, "in_the_pure_crystal": 310}, "8 THz": {"by_the_defects": 200, "by_their_bonds_alone": 200, "in_the_pure_crystal": 350}, "12 THz": {"by_the_defects": 320, "by_their_bonds_alone": 320, "in_the_pure_crystal": 550}}}, "lowest_resonance": {"frequency_THz": 2.5}, "the_guest's_neighbours": [{"to": "4 O", "distance_Å": 1.88, "stretching_constant_eV_per_Å2": 12.0}, {"to": "4 Mg", "distance_Å": 2.26, "stretching_constant_eV_per_Å2": 9.1}], "principal_stiffnesses_against_moving_that_atom_alone_eV_per_Å2": {"Zn": [22.2, 22.2, 22.2]}}}, "agreement": "At 300 K, 1e20 of these defects per cm³ lower the mean conductivity by 46% in r²SCAN, 47% in HSE06 and 47% in PBEsol. So the methods agree closely on the added resistivity, whose largest value is 1.07 times the smallest. The lowest resonance is at 2.7 THz in r²SCAN, 2.6 THz in HSE06 and 2.5 THz in PBEsol.", "structure": {"host": {"cell_in_Å": {"r²SCAN": {"a": 4.193}, "HSE06": {"a": 4.197}, "PBEsol": {"a": 4.208}}, "sites_in_r²SCAN": [["Mg", "4a", 0.0, 0.0, 0.0], ["O", "4b", 0.5, 0.5, 0.5]], "starting_structure": "a measured one from the Crystallography Open Database"}, "the_guest's_place_in_r²SCAN_as_fractions_of_the_cell": [0.25, 0.25, 0.75], "nearby_atoms_in_r²SCAN_in_Å_from_the_guest_with_x_along_a_and_y_in_the_plane_of_a_and_b": [["Zn", 0.0, 0.0, 0.0], ["O", -1.08, 1.08, 1.09], ["O", 1.08, -1.08, 1.09], ["O", -1.08, -1.08, -1.08], ["O", 1.08, 1.08, -1.08], ["Mg", -1.31, -1.31, 1.31], ["Mg", 1.31, 1.31, 1.31], ["Mg", -1.31, 1.31, -1.31], ["Mg", 1.31, -1.31, -1.31]]}, "notes": {"on all the methods": ["These values are for this defect alone, spread at random, with no clusters or precipitates. The higher concentrations may be far more than the crystal can dissolve.", "A charged defect comes with free carriers or with other defects that balance its charge, and their own scattering is left out, as is any heat that carriers conduct. For a shallow dopant, the free carriers can scatter more than the dopant does.", "The charge's pull on the ions is included only within the supercell. In 16 tests in r²SCAN, carrying it on to 11 Å by Coulomb's law typically raised the added resistivity by about 10% (from −4 to +21%), so it's probably a little low here, unless other charges screen that pull. The rates at the lowest frequencies typically rose by half, and at most nearly threefold, while some others fell. In 56 more tests it moved the lowest resonance by over 10% in about a tenth, and at most by a factor of two.", "Spin–orbit coupling is left out.", "In r²SCAN, the added resistivity at 1e20 per cm³ changes by under 0.1% without the finest mesh of wavevectors, by relaxation times.", "The pure crystal's own force constants and scattering rates were calculated once beforehand, in 138 core-hours, which the runs below leave out.", "VASP prints its BRMIX warning once in a charged cell's first, rough run, since that starts from neutral atoms' density. That one is harmless."]}, "run_times": ["r²SCAN relaxation in VASP, 3 runs (65 to 217 atoms): 469 to 2,228 s each on 32 vCPUs (AMD EPYC, Intel Xeon).", "r²SCAN relaxation in VASP (65 atoms): 202 s on 16 vCPUs (Intel Xeon).", "r²SCAN force constants in VASP (65 atoms): 770 s on 16 vCPUs (AMD EPYC).", "the change in the force constants, and the supercell's stability, 4 runs: 2 to 4 s each on 4 vCPUs (AMD EPYC, Intel Xeon).", "r²SCAN force constants in VASP, 2 runs (217 atoms): 1,821 to 3,808 s each on 32 vCPUs (AMD EPYC, Intel Xeon).", "the T-matrix, and the Boltzmann equation in phono3py, 3 runs: 356 to 400 s each on 16 vCPUs (AMD EPYC, Intel Xeon).", "the scattering's phase shifts, for any resonances, 3 runs: 71 to 89 s each on 16 vCPUs (AMD EPYC, Intel Xeon).", "HSE06 relaxation in VASP (65 atoms): 182 s on 16 vCPUs (AMD EPYC).", "HSE06 force constants in VASP (65 atoms): 2,119 s on 16 vCPUs (AMD EPYC).", "PBEsol relaxation in VASP (65 atoms): 52 s on 16 vCPUs (AMD EPYC).", "PBEsol force constants in VASP (65 atoms): 253 s on 16 vCPUs (Intel Xeon)."]}